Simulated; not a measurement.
{"subject": "Segregation of Au to the coincidence interface of Cu(111) with Ta-terminated trigonal Ta2N(0001)", "series": ["Guests at the coincidence interface of Cu(111) with Ta-terminated trigonal Ta2N(0001), in which the guest changes", "Au at the interfaces of Cu (fcc), in which the other material or the faces that meet changes"], "method": "Plane-wave PAW r²SCAN, at a cutoff of 510 eV, with no spin–orbit coupling, zero-point energy or entropy. The periodic cell has 145 sites and one guest for every 0.72 nm² of the interface, 9.1 Å from its images. Its size is fixed, and its second interface, whose atoms are held, is 14.7 Å away across the Cu. The learned potential PET-MAD proposed forms at the interface from 25 starts. r²SCAN relaxed 8 of those forms, mostly the likeliest to be lowest. The perfect crystal, in a cell of 108 sites, was searched likewise. The starts had the guest both on sites and in holes, and an atom that it replaces goes to the perfect crystal. A guest beside a vacancy wasn't tried, and a large one may lie lower there. Nor was it tried on the sites of the Ta2N or inside that, where it may lie lower. Relaxations ran to 0.015 eV/Å, looser than the program's default, on 6 k-points with a Gaussian smearing of 0.25 eV. Each energy is a single point on 34 k-points, at a smearing of 0.15 eV, with a search for lower electronic states, extrapolated to no smearing. In those the program solves a few k-points and interpolates to the rest, which isn't its default, and the search's trials take a coarser mesh. The other cells' meshes are about as dense. The other methods are such single points on r²SCAN's lowest structures, scaled to their own volume of Cu: PBEsol (480 eV, lengths × 0.9964) and RPBE (480 eV, lengths × 1.0269). Neighbours are an element's atoms up to 1.25 times as far as its nearest. A segregation energy is a form's energy less that of the guest's lowest form in the perfect crystal, so a negative one means that the interface binds it. Whether the guest would dissolve or precipitate isn't tested.", "known_errors": "In our tests on 6 cases at interfaces, twice the area moved the lowest segregation energy by 0.04 eV on average (8% of the mean size, and at most 0.11 eV), and the change in the work of separation by 0.07 eV on average (8% of the mean size, and at most 0.18 eV). Harder searches on other potentials found a form over 0.05 eV lower, in the bulk or at the interface, in none of 20 random cases, and on the faces in 4 of 20. None of those tests had a compound wire or SiO2. ", "lab_check": "Too few measurements could be compared to pass or fail our segregation energies at interfaces. Against the only one, a loosely measured enthalpy at Al's interface with Al₂O₃, r²SCAN bound the guest too weakly, by 57% of the measured size.", "clean_interface": {"method": "r²SCAN", "surface_cells_of_wire_and_partner": [13, 9], "angle_between_their_shortest_lattice_vectors_deg": 13.9, "wire_strain_percent": 0, "partner_principal_strains_percent": [-1.2, -1.2], "wire_thickness_A": 14.7, "partner_thickness_A": 9.8, "wire_atoms_in_a_full_layer": 13, "wire_atoms_added_at_the_interface": 0, "wires_outer_layers": [{"atoms": 13, "spacing_from_the_partners_first_layer_A": 2.23}], "pairs_across_the_interface": {"Cu-N": {"shortest_A": 3.5}, "Cu-Ta": {"shortest_A": 2.48, "within_3.62_A": {"pairs_per_nm2": 51.4, "mean_A": 2.85}}}, "work_of_separation_J_m2": 3.96, "work_of_parting_one_layer_within_the_wire_J_m2": 2.92, "found_by": "learned potentials' searches over translations and the number of the wire's atoms, with the lowest forms relaxed in r²SCAN. The orientation and termination were chosen, and the interface was kept sharp."}, "in_the_perfect_crystal": [{"form": "in place of Cu", "r²SCAN": {"site_without_the_guest": {"neighbours": "12 Cu at a mean 2.53 Å", "Voronoi_volume_A3": 11.4}, "guest_to_neighbours_A": {"Cu": [2.6, 2.6, 2.6, 2.6, 2.6, 2.6, 2.6, 2.6, 2.6, 2.6, 2.6, 2.6]}, "guest_Voronoi_volume_A3": 12.4, "largest_move_of_the_host_A": 0.07, "guest_Bader_charge_e": -0.59}}], "at_the_interface": [{"form": "in place of Cu, 3.1 Å from the plane", "such_places_per_nm2": 1.39, "r²SCAN": {"site_without_the_guest": {"neighbours": "12 Cu at a mean 2.55 Å", "Voronoi_volume_A3": 11.8}, "guest_to_neighbours_A": {"Cu": [2.59, 2.59, 2.59, 2.61, 2.61, 2.62, 2.62, 2.62, 2.63, 2.63, 2.63, 2.64]}, "guest_Voronoi_volume_A3": 12.7, "largest_move_of_the_host_A": 0.07, "guest_Bader_charge_e": -0.59, "segregation_energy_eV": -0.15}}, {"form": "in place of Cu, 3.1 Å from the plane", "such_places_per_nm2": 4.17, "r²SCAN": {"site_without_the_guest": {"neighbours": "12 Cu at a mean 2.55 Å", "Voronoi_volume_A3": 11.7}, "guest_to_neighbours_A": {"Cu": [2.53, 2.57, 2.57, 2.59, 2.6, 2.62, 2.63, 2.63, 2.64, 2.65, 2.67, 2.74, 3.15]}, "guest_Voronoi_volume_A3": 12.7, "largest_move_of_the_host_A": 0.12, "guest_Bader_charge_e": -0.59, "segregation_energy_eV": -0.12}}, {"form": "in place of Cu, 3.2 Å from the plane", "such_places_per_nm2": 4.17, "r²SCAN": {"site_without_the_guest": {"neighbours": "12 Cu at a mean 2.55 Å", "Voronoi_volume_A3": 11.7}, "guest_to_neighbours_A": {"Cu": [2.5, 2.54, 2.58, 2.58, 2.61, 2.62, 2.63, 2.63, 2.64, 2.65, 2.72, 2.78]}, "guest_Voronoi_volume_A3": 12.7, "largest_move_of_the_host_A": 0.15, "guest_Bader_charge_e": -0.57, "segregation_energy_eV": -0.1}}, {"form": "in place of Cu, 1.0 Å from the plane", "such_places_per_nm2": 4.17, "r²SCAN": {"site_without_the_guest": {"neighbours": "8 Cu at a mean 2.52 Å and 3 Ta at a mean 2.79 Å", "Voronoi_volume_A3": 12.6}, "guest_to_neighbours_A": {"Cu": [2.48, 2.53, 2.58, 2.61, 2.61, 2.64, 2.65, 2.71, 2.92], "Ta": [2.73, 2.81, 2.99]}, "guest_Voronoi_volume_A3": 13.6, "largest_move_of_the_host_A": 0.16, "guest_Bader_charge_e": -0.9, "segregation_energy_eV": -0.05}}, {"form": "in place of Cu, 1.1 Å from the plane", "such_places_per_nm2": 4.17, "r²SCAN": {"site_without_the_guest": {"neighbours": "9 Cu at a mean 2.57 Å and 2 Ta at a mean 2.71 Å", "Voronoi_volume_A3": 12.6}, "guest_to_neighbours_A": {"Cu": [2.51, 2.54, 2.54, 2.54, 2.54, 2.59, 2.72, 2.72, 2.99], "Ta": [2.65, 2.89, 3.24]}, "guest_Voronoi_volume_A3": 13.6, "largest_move_of_the_host_A": 0.13, "guest_Bader_charge_e": -0.85, "segregation_energy_eV": 0.04}}, {"form": "in place of Cu, 1.1 Å from the plane", "such_places_per_nm2": 4.17, "r²SCAN": {"site_without_the_guest": {"neighbours": "8 Cu at a mean 2.52 Å and 3 Ta at a mean 2.82 Å", "Voronoi_volume_A3": 12.5}, "guest_to_neighbours_A": {"Cu": [2.48, 2.52, 2.59, 2.6, 2.62, 2.62, 2.63, 2.67, 2.9], "Ta": [2.75, 2.84, 3.06]}, "guest_Voronoi_volume_A3": 13.6, "largest_move_of_the_host_A": 0.16, "guest_Bader_charge_e": -0.88, "segregation_energy_eV": 0.05}}, {"form": "in place of Cu, 1.1 Å from the plane (the roomiest site)", "such_places_per_nm2": 4.17, "r²SCAN": {"site_without_the_guest": {"neighbours": "9 Cu at a mean 2.56 Å and 2 Ta at a mean 2.74 Å", "Voronoi_volume_A3": 12.6}, "guest_to_neighbours_A": {"Cu": [2.51, 2.53, 2.56, 2.56, 2.57, 2.57, 2.6, 2.78, 2.98], "Ta": [2.66, 2.93]}, "guest_Voronoi_volume_A3": 13.7, "largest_move_of_the_host_A": 0.14, "guest_Bader_charge_e": -0.84, "segregation_energy_eV": 0.06}}, {"form": "in place of Cu, 1.5 Å from the plane (the tightest site)", "such_places_per_nm2": 1.39, "r²SCAN": {"site_without_the_guest": {"neighbours": "9 Cu at a mean 2.44 Å and 1 Ta at a mean 2.48 Å", "Voronoi_volume_A3": 11.2}, "guest_to_neighbours_A": {"Cu": [2.5, 2.51, 2.52, 2.53, 2.54, 2.54, 2.55, 2.56, 2.56], "Ta": [2.58]}, "guest_Voronoi_volume_A3": 12.6, "largest_move_of_the_host_A": 0.17, "guest_Bader_charge_e": -0.73, "segregation_energy_eV": 0.55}}], "lowest_form": {"segregation_energy_eV": {"r²SCAN": -0.15, "PBEsol": -0.17, "RPBE": -0.22}, "agreement": "The methods agree on the sign. In r²SCAN, PBEsol and RPBE the interface binds the guest. They span 0.07 eV, or 32% of the largest."}, "cohesion": {"method": "The cell is parted between its two materials by 13 Å of vacuum, with a dipole correction, and relaxed. The change in the work of separation is the guest's energy on the faces less that in its lowest form at the interface (Rice and Wang's measure), so a positive one strengthens it and a negative one embrittles it. This is ideal brittle parting, with no plasticity, and it matters only as far as the guest gathers there. r²SCAN relaxed 4 of the potential's forms on the faces. The two materials stay joined at the cell's second interface.", "lab_check": "This sort missed its lab check, of the sign of a guest's effect on adhesion. With the guest in the lowest form that counted on either face, r²SCAN (in some cases r²SCAN+rVV10) had the right sign in 12 of 13 cases where it lowers a measured adhesion, and in 6 of 11 where it raises one (3 of 11 before we found values on oxides' faces unsound, and stopped counting them). With the guest kept on the wire's face those were 9 of 13 and 9 of 11. Most of the measurements are loose, and a bare face can be far more reactive than a real one.", "doubts": ["Some of these results are doubtful; see the notes after them."], "with_the_guest_on_the_face_of_the_wire": {"form": "in place of Cu, 0.2 Å beyond the outermost plane of the face of Cu", "r²SCAN": {"site_without_the_guest": {"neighbours": "9 Cu at a mean 2.52 Å"}, "guest_to_neighbours_A": {"Cu": [2.59, 2.59, 2.59, 2.59, 2.59, 2.59, 2.7, 2.7, 2.7]}, "largest_move_of_the_host_A": 0.07, "guest_Bader_charge_e": -0.53, "change_in_work_function_eV": 0.05, "segregation_energy_eV": -0.63}, "change_in_work_of_separation_eV_per_guest": {"r²SCAN": -0.48, "PBEsol": -0.41, "RPBE": -0.3}, "at_this_coverage": {"r²SCAN": {"J_m2": -0.11, "percent_of_the_clean_work": -2.7}}, "agreement": "The methods agree on the sign. In r²SCAN, PBEsol and RPBE it lowers the work of this parting, which isn't the easiest. They span 0.18 eV, or 38% of the largest."}, "with_the_guest_on_the_face_of_the_other_material": {"form": "added, 2.0 Å beyond the outermost plane of the face of Ta2N", "r²SCAN": {"guest_to_neighbours_A": {"Ta": [2.7, 2.7, 2.7], "N": [3.29]}, "largest_move_of_the_host_A": 0.06, "guest_Bader_charge_e": -0.71, "change_in_work_function_eV": -0.43, "segregation_energy_eV": -0.84}, "change_in_work_of_separation_eV_per_guest": {"r²SCAN": -0.68, "PBEsol": -0.59}, "at_this_coverage": {"r²SCAN": {"J_m2": -0.15, "percent_of_the_clean_work": -3.8}}}, "notes_on_the_results": {"doubts": ["The clean Cu parts more easily within itself, so this isn't where the joint would break, and its own atoms may also gain by staying on the other face."]}}, "structure": {"about": "The lowest form at the interface, relaxed in r²SCAN, in Å, from the guest outwards. The interface is normal to z.", "cell": [[8.849, 2.19, 0.0], [-6.321, 6.569, 0.0], [0.0, 0.0, 24.458]], "atoms": "Au 0.00 0.00 0.00; Cu -1.33 2.22 0.00; Cu -1.25 -2.27 0.00; Cu 2.59 0.05 0.00; Cu -2.61 -0.09 -0.07; Cu 1.23 2.31 -0.07; Cu 1.39 -2.22 -0.07; Cu -1.29 0.74 -2.16; Cu 0.01 -1.49 -2.16; Cu 1.29 0.75 -2.16; Cu 1.37 -0.59 2.17; Cu -1.20 -0.88 2.17; Cu -0.16 1.49 2.17; Cu -2.66 1.08 2.05; Cu 0.40 -2.84 2.05; Cu 2.27 1.77 2.05; Cu -2.51 -1.48 -2.14; Cu -0.02 2.92 -2.14; Cu 2.54 -1.44 -2.14; Ta 0.00 0.01 4.33; Cu -3.75 2.16 -0.19; Cu 3.72 -0.88 2.09; Cu -2.62 -2.79 2.09; Cu -1.10 3.67 2.09; Cu 3.83 -2.19 -0.06; Cu -3.78 0.72 -2.19; Cu -2.52 2.94 -2.17; Cu 1.28 -3.64 -2.19; Cu 2.52 2.92 -2.19; Cu -1.28 -3.65 -2.17; Cu 3.81 0.71 -2.17; Cu -1.26 -0.72 -4.23; Cu 1.26 -0.73 -4.23; Cu 0.01 1.46 -4.23; Cu 2.82 -3.20 2.01; Cu -4.19 -0.84 2.01; Cu 1.37 4.05 2.01; Cu 5.04 -0.03 -0.06; Cu -5.10 -0.02 -0.19; Cu 0.00 -2.92 -4.23; Cu -2.52 1.47 -4.23; Cu 2.54 1.45 -4.23; Ta 2.08 -2.16 4.26; Ta -2.92 -0.71 4.27; Ta 0.84 2.90 4.27; Ta -0.88 -2.90 4.27; Ta 2.95 0.70 4.27; Ta -2.08 2.22 4.27; Cu -5.05 1.46 1.68; Cu 5.06 -1.46 -2.15; Cu -3.78 -0.73 -4.22; Cu -2.52 -2.92 -4.21; Cu -1.26 3.65 -4.21; Cu 2.53 -2.91 -4.22; Cu 1.27 3.64 -4.22; Cu 3.79 -0.73 -4.21; N -1.27 -1.21 5.60; N 1.69 -0.48 5.60; N -0.42 1.71 5.60; Cu 0.01 0.00 -6.33; N 0.84 -3.42 5.55; N -3.38 0.99 5.55; N 2.54 2.45 5.55; Cu 6.30 -2.16 -0.06; Cu -6.31 2.24 -0.19; Ta -5.06 1.47 4.17; Cu -5.05 1.46 -4.22; Cu -1.24 -2.18 -6.28; Cu -1.26 2.18 -6.29; Cu 2.52 0.01 -6.29; Cu -2.52 0.00 -6.30; Cu 1.27 -2.19 -6.30; Cu 1.27 2.19 -6.30; Ta 5.05 -1.45 4.31; Ta 0.42 -1.70 6.85; Ta -1.69 0.50 6.85; Ta 1.27 1.23 6.85; N 3.78 -2.67 5.57; N 4.64 0.26 5.57; Cu 3.78 -2.19 -6.25; Cu -3.80 2.18 -6.27; Ta -2.53 -2.42 6.85; Ta 3.37 -0.96 6.85; Ta -0.84 3.42 6.85; Cu 5.06 0.02 -6.25; Cu -5.05 0.02 -6.27; Ta -4.63 -0.23 6.83; Ta -3.80 2.68 6.83; Cu -1.30 0.69 -8.41; Cu 0.06 -1.47 -8.41; Cu 1.26 0.79 -8.41; Cu -2.48 -1.51 -8.33; Cu -0.06 2.91 -8.33; Cu 2.56 -1.40 -8.33; N 6.75 -1.95 5.57; Cu -1.21 -3.70 -8.29; Cu -6.30 2.19 -6.27; Cu -2.59 2.91 -8.29; Cu 3.82 0.80 -8.29; Cu 6.34 -2.20 -6.24; Ta 0.01 0.00 9.19; Cu -3.80 0.73 -8.38; Cu 1.28 -3.65 -8.38; Cu 2.54 2.94 -8.38; Ta -2.10 2.19 9.20; Ta -0.84 -2.93 9.20; Ta -2.95 -0.74 9.20; Ta 0.85 2.92 9.20; Ta 2.96 0.73 9.20; Ta 2.12 -2.20 9.20; Cu 5.06 -1.46 -8.21; Ta -6.74 1.95 6.83; Ta -5.05 1.46 9.19; N -1.26 -1.22 10.46; N -0.42 1.71 10.46; N 1.70 -0.49 10.46; Cu -1.14 -0.90 -10.51; Cu -0.19 1.44 -10.51; Cu 1.36 -0.55 -10.51; Ta 5.06 -1.46 9.22; Cu -2.63 1.56 -10.48; Cu -0.03 -3.07 -10.48; Cu 2.68 1.50 -10.48; Cu 3.98 -0.56 -10.26; N -3.36 0.97 10.47; N 0.85 -3.40 10.47; N 2.53 2.43 10.47; Cu -3.54 -0.74 -10.43; Cu 1.14 3.44 -10.43; Cu 2.42 -2.70 -10.43; N 4.63 0.22 10.50; N 3.82 -2.68 10.50; Cu 4.83 -2.85 -10.26; Cu -5.05 1.46 -10.52; Ta -1.67 0.49 11.76; Ta 0.42 -1.70 11.76; Ta 1.27 1.21 11.76; Cu 6.38 -0.97 -10.26; Ta -2.52 -2.38 11.81; Ta -0.79 3.37 11.81; Ta 3.33 -1.00 11.81; N 6.74 -1.93 10.50; Ta -3.79 2.66 11.76; Ta -4.64 -0.24 11.76; Ta -6.72 1.95 11.76"}, "run_times": ["relaxations with the learned potential PET-MAD, which propose the guest's sites, 3 runs (108 to 145 atoms): 122 to 317 s each on 16 vCPUs (AMD EPYC).", "r²SCAN relaxation, 4 runs (108 to 109 atoms): 95 to 485 s each on 8 vCPUs (AMD EPYC, Intel Xeon).", "r²SCAN single point, with a search for lower electronic states, in the DFT code, 2 runs (108 to 145 atoms): 36 to 105 s each on one H200.", "r²SCAN single point, with a search for lower electronic states, in the DFT code, 2 runs (108 to 145 atoms): 665 to 1,679 s each on 16 vCPUs (AMD EPYC).", "PBEsol stresses of the perfect crystal, for its lattice, in the DFT code (1 atoms): 4 s on 16 vCPUs (AMD EPYC).", "PBEsol single point, with a search for lower electronic states, in the DFT code, 2 runs (108 to 145 atoms): 638 to 1,084 s each on 16 vCPUs (AMD EPYC, Intel Xeon).", "PBEsol single point, with a search for lower electronic states, in the DFT code, 2 runs (108 to 145 atoms): 22 to 41 s each on one H200.", "RPBE stresses of the perfect crystal, for its lattice, in the DFT code (1 atoms): 5 s on 16 vCPUs (AMD EPYC).", "RPBE single point, with a search for lower electronic states, in the DFT code, 2 runs (108 to 145 atoms): 343 to 978 s each on 16 vCPUs (AMD EPYC, Intel Xeon).", "RPBE single point, with a search for lower electronic states, in the DFT code, 5 runs (108 to 146 atoms): 30 to 55 s each on one H100.", "r²SCAN relaxation, in which at least one calculation stopped for want of memory: 472 s on 8 vCPUs (AMD EPYC).", "r²SCAN relaxation, 2 runs (145 atoms): 14 to 30 s each on one H200.", "r²SCAN relaxation, 9 runs (145 atoms): 278 to 577 s each on 16 vCPUs (AMD EPYC, AMD EPYC 9755, Intel Xeon, Intel Xeon 6975P-C).", "r²SCAN single point, with a search for lower electronic states, in the DFT code, 12 runs (145 to 146 atoms): 61 to 99 s each on one H100.", "PBEsol single point, with a search for lower electronic states, in the DFT code, 4 runs (145 to 146 atoms): 33 to 56 s each on one H100.", "r²SCAN relaxation, 5 runs (145 to 146 atoms): 22 to 32 s each on one H100.", "RPBE single point, with a search for lower electronic states, in the DFT code (145 atoms): 56 s on one H200."]}